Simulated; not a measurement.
{"material": "amorphous SiO₂/largely crystalline HfO₂ with an oxide layer of 50% Tc and 50% Yb", "family": "dipole layers between amorphous silica and largely crystalline hafnia", "design": {"dopant": "Tc", "codopant": "Yb", "share": 50}, "added_cations_1e14_per_cm2": {"Tc": 3.63, "Yb": 3.63}, "method": "Learned potentials made this structure. NEP89 quenched the two films, and PET-MAD relaxed them, and then, with every mass set to 25 u, melted the middle of the stack at 5000 K, held it at 3200 K for 4.5 ps, cooled it to 1400 K in 9 ps and then to 100 K, and relaxed it. r²SCAN in VASP at 420 eV (PAW, Γ point, dipole correction) then relaxed it for up to 12 steps, towards 0.12 eV/Å. Atoms tagged 0 stayed where the potentials put them, and those tagged 2 moved as one body. A threshold shift is the vacuum step of a blank, which is the same stack with a layer of HfO₂, less this stack's. The learned potential is poor for open 4f shells, so it melted Lu in place of Yb, and only the DFT relaxation tells the two apart. There Yb is trivalent, with its 4f electrons held in the core, so their levels are left out of the gap. In trials with Tc alone, no chain of bonds joined the silica to the hafnia in 8 of 11 cells. The shift of such a cell is that of two separate faces with the oxide between them, and not of a bonded gate stack. Our DFT code has no PAW file of Eu, Gd or Yb with 4f in the core, so VASP calculated these cells. The undoped ones are our DFT code's.", "check_against_measurements": "This method missed its check: for six elements, differences between mean shifts were 0.32 V off, where 0.25 was allowed and predicting no change gives 0.44. That supports a large change's direction, and not its size. The other quantities are unchecked. No measured shift was compared for Tc. No measured shift was compared for Yb.", "limits": "There is no silicon channel, gate metal or fixed charge, and the layer was put at the interface by hand. The potentials have no explicit long-range electrostatics. PET-MAD's energies favour large dipoles more than r²SCAN's do, so it probably exaggerates differences between layers. The slab's free faces can set its gap. The melt's height is fixed by an assumed volume for each oxide, which the added thickness mostly repeats.", "note": "This is one small glass. Its step scatters from glass to glass by 0.6 to 1.2 V, depending on the layer, so only the mean of many is a prediction. A state's shares are of its weight inside VASP's PAW spheres, and another division would give other shares.", "zero_of_the_shifts": "The blank only adds HfO₂ to HfO₂, which should shift nothing, yet its vacuum step lies 0.26 ± 0.05 V from that of the stack with no layer, for an unknown cause. So the zero of these shifts is unsure by about that much, and those from the blank were mostly more negative than the measured ones.", "left_out_of_the_mean_because": "the gap was under 0.2 eV", "r2SCAN": {"vacuum_step_hafnia_less_silica_eV": -0.852, "slab_gap_eV": 0.028, "highest_filled_state_shares": {"Si": 0.0, "O": 0.33, "Hf": 0.01, "Tc": 0.62, "Yb": 0.03}, "lowest_empty_state_shares": {"Si": 0.0, "O": 0.32, "Hf": 0.03, "Tc": 0.63, "Yb": 0.02}, "threshold_shift_V": -0.688, "largest_force_left_eV_per_angstrom": 0.438, "dopants": {"Tc": {"effective_coordination_number": 4.05, "oxygen_bond_angstrom": 1.762, "share_of_its_oxygens_on_Si": 0.22, "share_of_its_oxygens_on_Hf": 0.28}, "Yb": {"effective_coordination_number": 5.09, "oxygen_bond_angstrom": 2.185, "share_of_its_oxygens_on_Si": 0.14, "share_of_its_oxygens_on_Hf": 0.57}}, "Si_O_Si_bridges": 44, "oxygens_on_one_Si": 8, "O_O_bonds": 1}, "structure_from_the_learned_potentials": {"cell_angstrom": [10.5, 10.5, 31.0], "elements": "Si O Si O O O O Si Si Si O Si Si O O O O O Si O O O Si Si O O Si O O Si Si O Si O O O O O Si O O Si O O O O O Si Si O O O O Si Si O O O O O O Si Si O O O O Si O Si O O O Hf Hf O Hf Hf O Hf Hf O O O O O O O O O Hf Hf Hf O O O O O O O Hf Hf Hf Hf O O O O Hf O O O Hf O O Hf O O O O O Hf O O O O O Hf O O O O Hf O Hf Hf Hf Hf O O O O O Hf O O Tc O O O Yb O O O O Tc Yb O O O Yb O Yb O O O Tc O O Tc O O", "tags": "1111100100001101100111010101011000010011100001010010110000011100101110112221112112112111112221111212111212121111121222121121221211121111121112211111111111111111111111111111", "positions_angstrom": [[6.017, 6.116, 9.404], [1.306, 5.463, 17.592], [2.639, 2.57, 10.017], [3.386, 9.48, 12.36], [7.302, 0.3, 9.924], [4.228, 0.771, 6.01], [3.615, 0.023, 8.364], [0.364, 6.727, 10.08], [8.544, 1.323, 6.126], [1.654, 8.799, 6.63], [7.317, 7.693, 6.107], [6.32, 3.353, 6.162], [8.916, 5.552, 12.004], [6.636, 2.939, 10.32], [10.498, 6.438, 8.551], [8.36, 4.027, 11.973], [10.307, 5.601, 11.099], [3.289, 8.769, 6.461], [4.272, 9.977, 6.98], [7.944, 6.521, 11.014], [2.646, 2.894, 11.665], [9.083, 6.121, 13.48], [1.027, 1.058, 5.841], [5.604, 3.137, 9.117], [3.034, 5.487, 8.027], [4.176, 2.497, 9.564], [7.544, 6.204, 6.75], [10.124, 8.076, 10.486], [8.376, 9.32, 7.99], [4.768, 10.123, 12.93], [7.042, 3.086, 11.905], [3.107, 3.1, 7.136], [0.102, 6.146, 6.971], [7.594, 2.522, 5.577], [7.888, 10.376, 5.71], [0.242, 9.918, 16.079], [9.104, 5.886, 6.443], [1.35, 9.315, 8.172], [1.95, 9.883, 13.016], [9.877, 0.084, 9.824], [6.546, 6.082, 10.967], [2.081, 4.222, 7.671], [1.308, 1.248, 7.447], [0.946, 4.78, 6.664], [2.177, 1.953, 5.063], [1.966, 1.087, 9.96], [8.712, 1.345, 7.77], [7.352, 0.126, 11.552], [7.343, 9.203, 6.71], [6.665, 4.953, 6.169], [7.476, 1.546, 12.291], [1.139, 9.95, 5.583], [6.022, 9.808, 11.994], [3.305, 6.185, 9.489], [8.544, 0.18, 8.894], [5.803, 9.532, 7.102], [6.145, 2.661, 7.64], [0.892, 7.412, 6.322], [7.179, 6.339, 8.328], [5.871, 3.576, 12.872], [1.706, 3.614, 9.178], [3.105, 2.028, 13.04], [2.012, 0.276, 8.558], [4.918, 3.121, 5.325], [1.991, 6.926, 10.076], [10.025, 1.533, 5.481], [0.771, 9.788, 11.973], [9.979, 9.534, 11.076], [5.381, 4.712, 8.947], [3.613, 2.255, 5.836], [4.67, 7.071, 9.345], [8.631, 9.71, 11.944], [2.005, 9.672, 24.088], [9.011, 8.0, 25.218], [0.272, 5.564, 23.61], [3.807, 6.291, 21.714], [9.014, 2.651, 22.978], [3.659, 7.893, 18.28], [9.021, 4.574, 24.116], [3.133, 4.858, 20.347], [5.408, 7.807, 21.449], [7.262, 6.755, 25.346], [3.295, 7.959, 16.179], [7.184, 1.161, 22.779], [5.51, 1.608, 24.793], [3.372, 9.465, 19.226], [5.87, 9.738, 20.902], [7.219, 6.78, 21.78], [0.322, 8.344, 20.03], [4.688, 4.47, 19.307], [3.752, 0.273, 24.625], [7.254, 0.272, 24.637], [5.509, 8.009, 25.212], [2.518, 6.681, 19.582], [3.666, 3.738, 22.269], [9.097, 1.671, 21.098], [1.933, 0.739, 20.764], [3.764, 9.195, 25.928], [0.37, 8.983, 22.28], [9.012, 1.604, 24.808], [10.49, 0.051, 21.022], [9.251, 10.435, 17.392], [3.971, 0.226, 20.765], [3.772, 5.567, 23.608], [8.499, 7.067, 19.585], [2.011, 1.608, 24.79], [1.713, 2.804, 16.85], [2.0, 7.101, 23.412], [7.375, 0.745, 20.524], [3.774, 1.192, 22.755], [5.83, 3.089, 16.879], [4.491, 1.237, 12.893], [1.973, 2.66, 23.043], [5.522, 4.581, 24.105], [8.582, 9.617, 21.093], [0.251, 0.27, 24.636], [5.502, 7.1, 23.406], [3.762, 6.753, 25.349], [7.589, 10.123, 18.655], [0.257, 9.19, 25.937], [3.882, 1.438, 18.968], [7.211, 8.098, 18.454], [7.251, 9.193, 25.937], [5.412, 7.417, 19.415], [2.021, 4.578, 24.107], [0.262, 6.749, 25.355], [7.271, 3.693, 22.509], [7.277, 5.565, 23.608], [0.277, 3.643, 22.59], [7.522, 9.528, 15.597], [3.566, 4.85, 16.129], [5.511, 9.673, 24.076], [5.363, 2.721, 18.8], [0.314, 6.275, 21.665], [7.944, 3.347, 17.069], [9.176, 7.706, 21.432], [5.562, 2.619, 22.935], [2.008, 8.004, 25.217], [1.824, 3.514, 19.903], [1.772, 8.927, 14.297], [0.345, 1.176, 22.826], [9.015, 7.097, 23.41], [9.005, 9.668, 24.091], [1.826, 7.802, 21.425], [10.437, 0.49, 18.892], [2.781, 0.138, 16.587], [1.889, 4.451, 16.339], [9.032, 5.048, 17.254], [1.798, 5.676, 12.756], [7.419, 4.308, 15.31], [5.391, 4.074, 14.857], [3.649, 5.167, 10.782], [3.57, 8.887, 21.726], [5.355, 8.94, 17.205], [0.926, 4.762, 14.995], [1.942, 9.258, 16.14], [8.376, 6.126, 15.457], [3.288, 3.343, 13.976], [4.355, 5.672, 13.543], [1.993, 0.964, 13.48], [1.777, 1.728, 18.837], [7.339, 2.402, 18.964], [10.345, 6.989, 18.433], [5.004, 9.682, 14.468], [1.463, 8.336, 17.636], [5.553, 1.853, 20.873], [3.199, 4.839, 12.555], [6.331, 7.315, 14.42], [8.878, 1.716, 16.595], [6.109, 8.586, 15.568], [6.855, 7.106, 16.74], [9.072, 8.302, 17.357]]}, "structure_after_r2SCAN": {"cell_angstrom": [10.5, 10.5, 31.0], "elements": "Si O Si O O O O Si Si Si O Si Si O O O O O Si O O O Si Si O O Si O O Si Si O Si O O O O O Si O O Si O O O O O Si Si O O O O Si Si O O O O O O Si Si O O O O Si O Si O O O Hf Hf O Hf Hf O Hf Hf O O O O O O O O O Hf Hf Hf O O O O O O O Hf Hf Hf Hf O O O O Hf O O O Hf O O Hf O O O O O Hf O O O O O Hf O O O O Hf O Hf Hf Hf Hf O O O O O Hf O O Tc O O O Yb O O O O Tc Yb O O O Yb O Yb O O O Tc O O Tc O O", "tags": "1111100100001101100111010101011000010011100001010010110000011100101110112221112112112111112221111212111212121111121222121121221211121111121112211111111111111111111111111111", "positions_angstrom": [[6.014, 6.134, 9.399], [1.236, 5.562, 17.48], [2.626, 2.586, 10.014], [3.329, 9.538, 12.288], [7.276, 0.304, 9.886], [4.228, 0.771, 6.01], [3.615, 0.023, 8.364], [0.388, 6.752, 10.068], [8.544, 1.323, 6.126], [1.654, 8.799, 6.63], [7.317, 7.693, 6.107], [6.32, 3.353, 6.162], [8.952, 5.549, 11.961], [6.657, 2.959, 10.306], [10.498, 6.438, 8.551], [8.411, 4.021, 11.945], [10.359, 5.608, 11.084], [3.289, 8.769, 6.461], [4.272, 9.977, 6.98], [8.011, 6.468, 10.894], [2.586, 2.965, 11.643], [9.068, 6.188, 13.412], [1.027, 1.058, 5.841], [5.605, 3.148, 9.12], [3.034, 5.487, 8.027], [4.174, 2.519, 9.581], [7.544, 6.204, 6.75], [10.162, 8.099, 10.491], [8.376, 9.32, 7.99], [4.711, 10.194, 12.837], [7.084, 3.088, 11.888], [3.107, 3.1, 7.136], [0.102, 6.146, 6.971], [7.594, 2.522, 5.577], [7.888, 10.376, 5.71], [0.173, 10.017, 15.982], [9.104, 5.886, 6.443], [1.35, 9.315, 8.172], [1.917, 9.951, 12.99], [9.869, 0.1, 9.822], [6.576, 6.151, 10.954], [2.081, 4.222, 7.671], [1.308, 1.248, 7.447], [0.946, 4.78, 6.664], [2.177, 1.953, 5.063], [1.973, 1.094, 9.957], [8.712, 1.345, 7.77], [7.326, 0.124, 11.512], [7.343, 9.203, 6.71], [6.665, 4.953, 6.169], [7.509, 1.542, 12.245], [1.139, 9.95, 5.583], [5.98, 9.84, 11.942], [3.316, 6.207, 9.48], [8.544, 0.18, 8.894], [5.803, 9.532, 7.102], [6.145, 2.661, 7.64], [0.892, 7.412, 6.322], [7.179, 6.339, 8.328], [5.936, 3.579, 12.874], [1.691, 3.618, 9.165], [3.09, 2.108, 12.997], [2.012, 0.276, 8.558], [4.918, 3.121, 5.325], [2.006, 6.979, 10.029], [10.025, 1.533, 5.481], [0.716, 9.891, 11.977], [9.96, 9.552, 11.074], [5.382, 4.724, 8.951], [3.613, 2.255, 5.836], [4.679, 7.096, 9.319], [8.58, 9.676, 11.895], [1.966, 9.758, 23.943], [8.972, 8.087, 25.073], [0.233, 5.65, 23.465], [3.774, 6.372, 21.58], [8.981, 2.743, 22.853], [3.639, 7.977, 18.21], [8.982, 4.661, 23.97], [3.114, 4.913, 20.216], [5.348, 7.89, 21.332], [7.223, 6.842, 25.201], [3.356, 8.191, 16.134], [7.151, 1.252, 22.659], [5.471, 1.695, 24.647], [3.26, 9.522, 19.157], [5.834, 9.812, 20.772], [7.178, 6.876, 21.658], [0.283, 8.417, 19.906], [4.694, 4.559, 19.226], [3.714, 0.36, 24.48], [7.215, 0.359, 24.492], [5.47, 8.095, 25.066], [2.496, 6.742, 19.462], [3.609, 3.824, 22.131], [9.059, 1.762, 20.985], [1.908, 0.841, 20.639], [3.725, 9.282, 25.783], [0.355, 9.092, 22.13], [8.973, 1.691, 24.663], [10.467, 0.166, 20.886], [9.19, 10.57, 17.29], [3.936, 0.309, 20.673], [3.733, 5.654, 23.463], [8.439, 7.2, 19.482], [1.972, 1.695, 24.645], [1.717, 2.935, 16.737], [1.962, 7.188, 23.266], [7.342, 0.839, 20.431], [3.735, 1.284, 22.633], [5.804, 3.218, 16.806], [4.458, 1.309, 12.733], [1.927, 2.746, 22.914], [5.483, 4.668, 23.96], [8.562, 9.718, 20.975], [0.212, 0.357, 24.49], [5.463, 7.187, 23.261], [3.723, 6.84, 25.204], [7.571, 10.265, 18.572], [0.218, 9.277, 25.792], [3.933, 1.462, 18.869], [7.163, 8.252, 18.382], [7.212, 9.28, 25.792], [5.371, 7.518, 19.312], [1.982, 4.665, 23.962], [0.223, 6.836, 25.21], [7.238, 3.776, 22.394], [7.238, 5.652, 23.463], [0.241, 3.734, 22.46], [7.431, 9.701, 15.527], [3.538, 5.032, 16.057], [5.472, 9.76, 23.931], [5.354, 2.811, 18.709], [0.276, 6.372, 21.535], [7.913, 3.5, 17.009], [9.14, 7.819, 21.308], [5.529, 2.708, 22.808], [1.969, 8.091, 25.072], [1.887, 3.548, 19.643], [1.73, 8.977, 14.254], [0.306, 1.271, 22.7], [8.976, 7.184, 23.265], [8.966, 9.754, 23.946], [1.789, 7.886, 21.284], [10.416, 0.569, 18.766], [2.608, 0.305, 16.627], [1.877, 4.579, 16.246], [8.99, 5.221, 17.184], [1.857, 5.971, 12.78], [7.398, 4.459, 15.269], [5.382, 4.215, 14.784], [3.64, 5.206, 10.768], [3.537, 8.974, 21.628], [5.367, 9.114, 17.188], [0.938, 4.858, 14.886], [1.887, 9.376, 16.087], [8.309, 6.282, 15.369], [3.318, 3.423, 13.92], [4.408, 5.739, 13.43], [2.007, 1.026, 13.476], [1.831, 1.698, 18.627], [7.318, 2.539, 18.883], [10.264, 7.067, 18.326], [4.934, 9.818, 14.402], [1.396, 8.329, 17.484], [5.529, 1.94, 20.783], [3.112, 4.952, 12.538], [6.273, 7.452, 14.37], [8.844, 1.87, 16.539], [6.032, 8.74, 15.512], [6.773, 7.25, 16.668], [8.997, 8.432, 17.279]]}, "run_times": ["melt and quench of 2 cells with the learned potential PET-MAD, 64 runs (172 atoms): 3,918 to 6,129 s each on 4 vCPUs (AMD EPYC).", "r²SCAN relaxation in VASP, 125 runs (172 atoms): 1,512 to 23,569 s each on 16 vCPUs (AMD EPYC, Intel Xeon).", "HSE06 single point in VASP, 4 runs (172 atoms): 1,584 to 2,868 s each on 16 vCPUs (AMD EPYC).", "r²SCAN relaxation in VASP, with no result as it passed its time limit, 2 runs: 24,004 s each on 16 vCPUs (AMD EPYC)."]}